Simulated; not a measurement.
{"formula": "Rb2Zn2SnTe4", "space_group": "C2/m", "property": "refractive index and optical absorption", "method": {"name": "r²SCAN+rVV10 by independent particles, moved to HSE06's gap, without excitons, local fields, phonons or spin–orbit coupling", "program": "dft", "known_error": "In our tests on 54 crystals with direct gaps over 1.2 eV, it missed the refractive index measured below the gap by 3% on average, while Abbe numbers were about a quarter too high, and absorption near the edge was often only half the measured."}, "notes": ["If p, d or f levels of Te form a band edge, spin–orbit coupling mixes them, which can brighten a weak or forbidden transition, though not one that parity forbids, and can shrink the spread between polarisations.", "Coordinates of k are in the reciprocal axes of the conventional cell.", "The remaining notes are on the crystal's structure and ground state.", "Without spin–orbit coupling, a narrow gap in r²SCAN+rVV10 of a compound of Sb, Te, Hg or Tl can be too wide as well as too narrow."], "caution": "Some of these results are doubtful; see the notes after them.", "values": {"refractive_index_at_long_wavelengths": 2.82, "electronic_permittivity": 7.94, "refractive_index_at_589_nm": 3.23, "refractive_index_at_589_nm_by_polarisation": {"nearly perpendicular to the ab plane": 3.03, "at 6° from a": 3.31, "along b": 3.35}, "birefringence_at_long_wavelengths": 0.238, "birefringence_at_589_nm": 0.321, "abbe_number": null, "onset_of_direct_absorption_at_1_per_μm_eV": 1.5, "onset_above_band_gap_eV": 0.5, "onset_of_direct_absorption_at_10_per_μm_eV": 2.79, "direct_absorption_at_589_nm_per_μm": 2.8, "efficiency_of_an_ideal_solar_cell_0.5_μm_thick_by_direct_absorption_percent": 17.7}, "structure": {"cell": {"a": 16.76, "b": 4.458, "c": 8.583, "beta": 109.8}, "sites": [["Rb", "4i", 0.1297, 0, 0.5477], ["Zn", "4i", 0.3287, 0, 0.0254], ["Sn", "2a", 0, 0, 0], ["Te", "4i", 0.2037, 0, 0.1695], ["Te", "4i", 0.4789, 0, 0.2452]], "relaxed_in": "r²SCAN+rVV10", "starting_structure": "a calculated one from the Alexandria database"}, "ground_state": {"method": "r²SCAN+rVV10", "program": "dft", "energy_above_hull_meV_per_atom": 20, "magnetic_order": "none"}, "notes_on_the_results": {"notes": ["Every transition is moved up by 0.37 eV, which makes the least direct gap 1.38 eV, as in HSE06. The band gap in HSE06 is 0.99 eV, and without phonons nothing is absorbed between the two.", "The transition across r²SCAN+rVV10's least direct gap, at a point near k = (0, 0.12, 0.5), is weak: its Kane energy 2|p|²/m is 0.16 eV, as a mean over polarisations. The first transition at that point whose mean Kane energy is 1 eV or more lies 1.57 eV higher.", "Some polarisation reaches 1 per μm at 1.41 eV, and at 2.13 eV all of them do, a spread of 0.73 eV. The first polarisation lies nearly perpendicular to the bc plane and the last nearly perpendicular to the ab plane, 80° apart.", "Up to 8 eV, the mean ε₂, smoothed by 0.1 eV, has a peak of 14 at 3.9 eV.", "Light of 589 nm lies above the direct gap, so the index there is the real part of a complex one, which we haven't tested and which can change fast with the wavelength. The mean index rises by 0.2807 from 656 to 486 nm, for an Abbe number of 8.0, which doesn't count, since the crystal absorbs at or near those wavelengths.", "Sunlight (AM1.5G) offers 48.7 mA/cm² above the band gap of 0.99 eV, of which a film 500 nm thick on a mirror, with no reflection at its front, absorbs 28.0 by direct transitions. With only the radiative loss of a perfect absorber with that gap, a film's efficiency would be 17.7%. With so indirect a gap a real film also absorbs with a phonon's help, as silicon does, and could be far more efficient.", "The onsets share the error of HSE06's gap. In our tests on 27 semiconductors to which it gave under 1 eV, HSE06 missed the measured gap by 0.2 eV on average."]}, "run_times": {"this_property": ["HSE06 single point with band energies (9 atoms, 72 k-points, bands at 5 k-points): 43 s on 16 vCPUs (Intel Xeon).", "r²SCAN+rVV10 single point with independent-particle optics (9 atoms, 108 k-points, 113 bands, k·p interpolation between the k-points): 2.0 min on 4 vCPUs (Intel Xeon).", "r²SCAN+rVV10 single point with independent-particle optics (9 atoms, 108 k-points, 1 k-point for the optics, 16 empty bands): 69 s on 4 vCPUs (Intel Xeon).", "Together these used 24 vCPU-minutes."]}}